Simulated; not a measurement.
{"formula": "Y4Ni3Ge12", "space_group": "Pmm2", "property": "electric field gradients and quadrupole couplings", "method": {"name": "r²SCAN", "program": "our DFT code", "known_error": "In our tests on 74 crystals, 83 quadrupole couplings of various elements lay typically 10% from the measured ones, and within 25% four times in five, though small ones can be far off."}, "notes": ["The gradients are for atoms at rest. Vzz is the tensor's principal value of largest size. A coupling is the size of eQVzz/h, for the isotope's tabulated quadrupole moment Q (Stone, IAEA, INDC(NDS)-0833, 2021). A site's number counts its element's sites in the structure's order."], "caution": "Some of these results are doubtful; see the notes after them.", "structure": {"cell": {"a": 4.025, "b": 4.066, "c": 21.442}, "sites": [["Y", "1a", 0, 0, 0], ["Y", "1a", 0, 0, 0.3317], ["Y", "1c", 0.5, 0, 0.4947], ["Y", "1c", 0.5, 0, 0.8355], ["Ni", "1b", 0, 0.5, 0.5547], ["Ni", "1b", 0, 0.5, 0.7764], ["Ni", "1d", 0.5, 0.5, 0.0572], ["Ge", "1a", 0, 0, 0.608], ["Ge", "1a", 0, 0, 0.7228], ["Ge", "1b", 0, 0.5, 0.1124], ["Ge", "1b", 0, 0.5, 0.228], ["Ge", "1b", 0, 0.5, 0.4475], ["Ge", "1b", 0, 0.5, 0.883], ["Ge", "1c", 0.5, 0, 0.112], ["Ge", "1c", 0.5, 0, 0.227], ["Ge", "1d", 0.5, 0.5, 0.375], ["Ge", "1d", 0.5, 0.5, 0.6079], ["Ge", "1d", 0.5, 0.5, 0.7228], ["Ge", "1d", 0.5, 0.5, 0.9511]], "relaxed_in": "r²SCAN", "starting_structure": "a guess, made by putting other elements into another crystal's structure, and relaxing or resizing it with learned potentials"}, "values": {"sites": {"Y1": {"Vzz_1e21_V_per_m2": 1.98, "asymmetry": 0.84}, "Y2": {"Vzz_1e21_V_per_m2": 1.49, "asymmetry": 0.17}, "Y3": {"Vzz_1e21_V_per_m2": 2.09, "asymmetry": 0.89}, "Y4": {"Vzz_1e21_V_per_m2": -1.75, "asymmetry": 0.96}, "Ni1": {"Vzz_1e21_V_per_m2": -3.7, "asymmetry": 0.22, "isotope": "61Ni", "quadrupole_coupling_size_MHz": 14.5, "highest_NQR_line_MHz": 7.3}, "Ni2": {"Vzz_1e21_V_per_m2": -3.09, "asymmetry": 0.07, "isotope": "61Ni", "quadrupole_coupling_size_MHz": 12.1, "highest_NQR_line_MHz": 6.05}, "Ni3": {"Vzz_1e21_V_per_m2": -3.04, "asymmetry": 0.04, "isotope": "61Ni", "quadrupole_coupling_size_MHz": 11.9, "highest_NQR_line_MHz": 5.95}, "Ge1": {"Vzz_1e21_V_per_m2": 10.7, "asymmetry": 0.23, "Vzz_axis": "along a", "isotope": "73Ge", "quadrupole_coupling_size_MHz": 50.5, "highest_NQR_line_MHz": 8.39}, "Ge2": {"Vzz_1e21_V_per_m2": 10.3, "asymmetry": 0.35, "Vzz_axis": "along a", "isotope": "73Ge", "quadrupole_coupling_size_MHz": 48.9, "highest_NQR_line_MHz": 8.07}, "Ge3": {"Vzz_1e21_V_per_m2": 11.7, "asymmetry": 0.31, "Vzz_axis": "along b", "isotope": "73Ge", "quadrupole_coupling_size_MHz": 55.6, "highest_NQR_line_MHz": 9.2}, "Ge4": {"Vzz_1e21_V_per_m2": -9.34, "asymmetry": 0.73, "Vzz_axis": "along c (towards a neighbouring Ge)", "isotope": "73Ge", "quadrupole_coupling_size_MHz": 44.3, "highest_NQR_line_MHz": 7.05}, "Ge5": {"Vzz_1e21_V_per_m2": 5.81, "asymmetry": 0.31, "Vzz_axis": "along a", "isotope": "73Ge", "quadrupole_coupling_size_MHz": 27.5, "highest_NQR_line_MHz": 4.55}, "Ge6": {"Vzz_1e21_V_per_m2": 8.03, "asymmetry": 0.01, "Vzz_axis": "along a", "isotope": "73Ge", "quadrupole_coupling_size_MHz": 38.1, "highest_NQR_line_MHz": 6.34}, "Ge7": {"Vzz_1e21_V_per_m2": 10.3, "asymmetry": 0.59, "Vzz_axis": "along a", "isotope": "73Ge", "quadrupole_coupling_size_MHz": 48.6, "highest_NQR_line_MHz": 7.87}, "Ge8": {"Vzz_1e21_V_per_m2": -9.3, "asymmetry": 0.71, "Vzz_axis": "along c (towards a neighbouring Ge)", "isotope": "73Ge", "quadrupole_coupling_size_MHz": 44.1, "highest_NQR_line_MHz": 7.04}, "Ge9": {"Vzz_1e21_V_per_m2": -9.09, "asymmetry": 0.27, "Vzz_axis": "along b", "isotope": "73Ge", "quadrupole_coupling_size_MHz": 43.1, "highest_NQR_line_MHz": 7.13}, "Ge10": {"Vzz_1e21_V_per_m2": 12.3, "asymmetry": 0.06, "Vzz_axis": "along b", "isotope": "73Ge", "quadrupole_coupling_size_MHz": 58.4, "highest_NQR_line_MHz": 9.74}, "Ge11": {"Vzz_1e21_V_per_m2": 11.9, "asymmetry": 0.17, "Vzz_axis": "along b", "isotope": "73Ge", "quadrupole_coupling_size_MHz": 56.2, "highest_NQR_line_MHz": 9.35}, "Ge12": {"Vzz_1e21_V_per_m2": 8.22, "asymmetry": 0.1, "Vzz_axis": "along a", "isotope": "73Ge", "quadrupole_coupling_size_MHz": 39.0, "highest_NQR_line_MHz": 6.49}}}, "ground_state": {"method": "r²SCAN", "program": "our DFT code", "energy_above_hull_meV_per_atom": 13, "magnetic_order": "none"}, "notes_on_the_results": {"notes": ["By Löwdin's projections, Ge10's p orbital along the axis of Vzz holds 0.83 electrons, and the two across it 0.99 each on average; Ge11's p orbital along the axis of Vzz holds 0.83 electrons, and the two across it 0.98 each on average; Ge3's p orbital along the axis of Vzz holds 0.82 electrons, and the two across it 0.97 each on average. These counts move charge from anions to cations, so they compare only between sites with like neighbours, and to about 0.03 electron. In our tests an imbalance of under 0.2 electron followed the gradient poorly.", "The gradient at Ni1, Ni2 and Ni3 is less sure than the known error says. In our repeats of gradients over 0.3 × 10²¹ V/m² that passed our other checks, our DFT code's and VASP's sizes differed by over a quarter at 17 of 48 sites of Ni and 12 of 44 of Ir, against 4% of all others.", "At Y1, Y2, Y3, Y4, Ni1, Ni2 and Ni3, a coarser mesh of k-points may change the gradient by up to a quarter, or by 0.04 × 10²¹ V/m² where it is small.", "Where the asymmetry is near 1, Vzz's sign and axis say little."]}, "run_times": {"this_property": ["Our DFT code, r²SCAN single point with electric field gradients, 2 runs (19 atoms): 28 s (264 k-points) and 61 s (512 k-points) on 16 vCPUs (AMD EPYC).", "Our DFT code, r²SCAN single point (19 atoms, 264 k-points): 86 s on 16 vCPUs (Intel Xeon).", "Together these used 47 vCPU-minutes."]}}